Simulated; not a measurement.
{"formula": "FeNiAs6", "space_group": "C2/m", "property": "Bader charges", "method": {"name": "r²SCAN, with Bader's analysis of the density", "program": "our DFT code", "known_error": "In our tests on over 100 crystals, our DFT code's and VASP's mean charges of an element differed by 0.01 e in the median, and by about 0.3 e at most, in perchlorates, where our DFT code's match a calculation with all the electrons."}, "notes": ["A Bader charge is not an oxidation state: in a salt it's usually smaller, and in an alloy it also counts how the atoms share the space.", "Our own script averages the atoms' charges, and gives any maximum of the density on a bond between two like atoms of a non-metal or metalloid to those atoms.", "Electrons between the atoms, as in an electride, count as an atom's unless the density has a maximum there."], "caution": "The crystal's structure or ground state is in some doubt; see the notes after the results.", "values": {"mean_charges_e": {"Fe": 0.25, "Ni": 0.09, "As": -0.06}, "mean_basin_volumes_Å3": {"Fe": 11.1, "Ni": 11.9, "As": 19.4}}, "structure": {"cell": {"a": 11.636, "b": 8.245, "c": 8.238, "beta": 134.9}, "sites": [["Fe", "4e", 0.25, 0.25, 0], ["Ni", "4f", 0.25, 0.25, 0.5], ["As", "4i", 0.152, 0, 0.5029], ["As", "4i", 0.1642, 0, 0.8158], ["As", "8j", 0.0043, 0.3495, 0.6617], ["As", "8j", 0.1502, 0.1573, 0.1463]], "relaxed_in": "r²SCAN", "starting_structure": "a calculated one from the Alexandria database"}, "ground_state": {"method": "r²SCAN", "program": "our DFT code", "energy_above_hull_meV_per_atom": 0, "magnetic_order": "none"}, "notes_on_the_results": {"notes": ["The remaining notes are on the crystal's structure and ground state.", "The ground state's bands, in r²SCAN, touch or overlap only slightly, and that functional can close a real gap."]}, "run_times": {"this_property": ["Our DFT code, r²SCAN single point with Bader charges (16 atoms, 288 k-points): 34 s on 16 vCPUs (AMD EPYC)."]}}